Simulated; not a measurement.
{"step": "CH3Cl* → CH3* + Cl*", "face": "tetragonal MoSi₂(112)", "about": "Part of a network of reactions for the thermal atomic layer deposition of MoSi2 on itself. The slab was cut from the crystal at rev-vdW-DF2's lattice (a = 3.215, c = 7.867 Å), and is 8.3 Å thick, with its lowest 57% of atoms held and Si outermost. In rev-vdW-DF2 it had the lowest surface energy of 19 endings of 9 low-index faces that aren't polar, each in its smallest cell, at chemical potentials midway between those of the film's equilibria with its two neighbouring solids. In rev-vdW-DF2's tests of this slab with Cl, CO and an adatom, a finer k-mesh than the energies' moved an energy of adsorption by up to 0.02 eV (1.8%), a wider cell (where the site was the same) by 0.03 eV (2.3%), and more held layers by 0.09 eV (7.4%), where the percentages are of those energies' mean size. Its outer atoms shift off their symmetric places, in patterns that lie within 0.02 eV a cell of one another. The film is taken to be this form of the crystal, though it may grow in another, or be amorphous.", "method": "Plane-wave PAW DFT in our DFT code. rev-vdW-DF2 made the structures and vibrations, from starts that learned potentials proposed, and r²SCAN+rVV10, optB88-vdW and RPBE are single points on those structures. optB88-vdW is close kin to rev-vdW-DF2, so their agreement shows little, and RPBE has no dispersion, so it binds large fragments too weakly. A star marks what is adsorbed. Each fragment is alone in its cell on a clean face, where a film that grows is crowded and rough. Energies are electronic, with no zero-point energy unless they say so. The slab is Mo24Si60, with its lowest 48 atoms held, in a cell of 1.24 nm² by 25 Å, with a dipole correction. Its k-mesh is 2×2 shifted for structures and 3×3 for energies, which are extrapolated from a Gaussian smearing of 0.2 eV. Each energy had a search for lower electronic states. rev-vdW-DF2's also tested for a magnet, and the other methods have spin only where it found one. Wavenumbers are with the slab held still, so by the reduced mass the stretch of a bond to one of its atoms is too low, by up to about half where that atom is much the lighter. Reactants and products are each at their lowest found, and apart, from runs that aren't among those timed here. Free molecules and solids were relaxed in rev-vdW-DF2 too, in cells and meshes of their own, and each method has one cutoff for them and the slab. Atoms count as bonded within 1.22 times the sum of their covalent radii plus 0.1 Å, and hollows of different stacking aren't told apart.", "search": "The learned potential PET-MAD began 18 scans and 40 guesses with the bonds half made, and refined the lowest, which it also tried at 24 other places. Another learned potential climbed from 32 copies of the lowest tops. DFT tried 4 of the lowest paths, and a lower one may exist. Moves between sites and conformers are taken to be faster than the step. One calculator jumped between all these structures, which is the likely cause of any warning on its trajectory's energy.", "known_errors": ["Against 15 barriers of small molecules on Ru, Rh, Ir and NiAl, derived from measurements (three are those of functionals that match molecular beams, one of them RPBE), the mean absolute error was 0.41 eV (46% of the mean size) in rev-vdW-DF2, 0.50 (55%) in r²SCAN+rVV10, 0.35 (39%) in optB88-vdW and 0.16 (18%) in RPBE. On average rev-vdW-DF2 put the 7 from the gas 0.56 eV (77%) too low, the 5 splittings on the surface 0.29 eV (31%) too low and the 3 recombinations 0.28 eV (22%) too high. In rev-vdW-DF2, 29 differences between them of over 0.2 eV (0.87 on average) were 58% off, and 86% had the right sign. So rev-vdW-DF2 missed our pass mark (0.2 eV and 25%, with differences under 50% off and 85% right in sign). RPBE met it. Trends between faces are barely tested. No measured case had a halogen, a precursor or a large ligand, or was on Mo or a silicide.", "A random 162 steps were searched again on PET-MAD alone, about three times as hard and from another seed. In rev-vdW-DF2 its top was over 0.1 eV lower (about 14% of a typical barrier) in 24, and that much higher in 11. Only 10 of the lower ones were converged saddles that lead to the products, and those were at most 0.5 eV lower.", "As a test of the program alone, VASP made r²SCAN+rVV10 single points on the same structures for 1099 steps of smaller fragments without spin. Its barriers differed from our DFT code's by a mean 0.004 eV (0.6% of their mean size), and by at most 0.03."], "outcome": "The top is a saddle that was converged on DFT's forces, with a negative curvature along its mode. DFT relaxations from its two sides gave the structures before and after it. Those could stop at 0.05 eV/Å, so either may be a shelf and no true minimum.", "top_above_the_reactants_eV": {"rev-vdW-DF2": 0.63, "r²SCAN+rVV10": 0.73, "optB88-vdW": 0.61, "RPBE": 0.77, "range": "0.16 eV, 23% of their mean size (0.12 eV without RPBE)"}, "top_above_the_free_molecule_eV": {"rev-vdW-DF2": 0.27, "r²SCAN+rVV10": 0.33, "optB88-vdW": 0.21, "RPBE": 0.83, "range": "0.62 eV, 151% of their mean size (0.12 eV without RPBE)", "signs": "agree"}, "reaction_energy_eV": {"rev-vdW-DF2": -2.36, "r²SCAN+rVV10": -2.6, "optB88-vdW": -2.4, "RPBE": -2.37, "range": "0.24 eV, 10% of their mean size (0.24 eV without RPBE)", "signs": "agree"}, "rates": {"about": "By transition-state theory, at kT/h over the highest in free energy of the top and the two sides, with no tunnelling, diffusion or count of equivalent paths. Where two fragments meet, a constant is per site, and is to be multiplied by both coverages. The adsorbate's atoms vibrate harmonically on a rigid slab, with imaginary modes and those under 50 cm⁻¹ raised to that, which understates the entropy of what is loosely bound.", "°C": [200, 300, 400], "forward": {"rev-vdW-DF2_zero_point_change_to_the_top_eV": -0.07, "rev-vdW-DF2_prefactor_over_the_top_at_300_°C_per_s": "4.6e+11", "log10_rate_constant_per_s": {"rev-vdW-DF2": [5.6, 6.7, 7.5], "r²SCAN+rVV10": [4.6, 5.8, 6.8], "optB88-vdW": [5.9, 6.9, 7.7], "RPBE": [4.2, 5.5, 6.5], "range": [1.7, 1.4, 1.2], "range_without_RPBE": [1.3, 1.1, 0.9]}}, "backward": {"rev-vdW-DF2_zero_point_change_to_the_top_eV": -0.03, "rev-vdW-DF2_prefactor_over_the_top_at_300_°C_per_s": "9.5e+12", "log10_rate_constant_per_s": {"rev-vdW-DF2": [-18.6, -13.1, -9.1], "r²SCAN+rVV10": [-22.2, -16.0, -11.6], "optB88-vdW": [-18.7, -13.2, -9.2], "RPBE": [-20.1, -14.3, -10.2], "range": [3.6, 2.9, 2.5], "range_without_RPBE": [3.6, 2.9, 2.5]}}, "from_the_gas": {"about": "Of an ideal gas that is trapped at every collision, and then either leaves or takes this step, on 15 sites a nm².", "collisions_per_site_and_s_at_10_Pa": [11000.0, 10000.0, 9500.0], "log10_chance_per_collision": {"rev-vdW-DF2": [-5.5, -4.8, -4.4], "r²SCAN+rVV10": [-6.1, -5.4, -4.8], "optB88-vdW": [-4.8, -4.3, -3.9], "RPBE": [-11.5, -9.8, -8.6], "range": [6.7, 5.5, 4.7], "range_without_RPBE": [1.3, 1.1, 0.9]}}}, "in_rev-vdW-DF2": {"apart": {"CH3Cl*": "no bond to the slab", "CH3*": "C to 1 Si", "Cl*": "Cl to 1 Si"}, "along_the_path": {"before": {"eV_against_the_top_on_the_structures_mesh": -0.59, "parting_C1–Cl5_Å": 1.8, "bonded": "no bond to the slab"}, "top": {"eV_against_the_top_on_the_structures_mesh": 0.0, "parting_C1–Cl5_Å": 2.3, "bonded": "Cl to 1 Si"}, "after": {"eV_against_the_top_on_the_structures_mesh": -2.9, "parting_C1–Cl5_Å": 4.43, "bonded": "C to 1 Si; Cl to 1 Si"}}, "at_the_top": {"bonds_to_the_slab_Å": {"Cl5–Si(s)": [2.26]}, "own_bonds_Å": {"C1–H2": 1.08, "C1–H3": 1.09, "C1–H4": 1.08}, "bader_charge_e": -0.35, "bader_charges_e": {"C1": -0.05, "H2": 0.07, "H3": 0.07, "H4": 0.08, "Cl5": -0.53}, "work_function_eV": {"clean": 4.58, "with_it": 4.35}, "largest_move_of_a_slab_atom_Å": 0.09, "wavenumbers_cm-1": "332i 63 81 111 131 210 212 639 755 915 1338 1360 3008 3182 3223", "structure_Å": "C1 0.00 0.00 2.47; H2 0.62 -0.70 1.92; H3 -0.14 -0.16 3.54; H4 -0.72 0.60 1.93; Cl5 1.60 1.65 2.31; Si(s) 1.80 1.76 0.06"}}, "notes": ["No barrier was sought between the gas and its adsorbed state."], "run_times": ["a search for a fragment's poses with the learned potential PET-MAD (89 atoms): 195 s on 16 vCPUs (AMD EPYC).", "a search for a step's saddles with the learned potential PET-MAD (89 atoms): 823 s on 16 vCPUs (AMD EPYC).", "rev-vdW-DF2 search for a saddle and its ends in our DFT code, with the learned potential PET-MAD choosing the steps, 2 runs (89 atoms): 413 to 1,340 s each on 16 vCPUs (AMD EPYC).", "rev-vdW-DF2 relaxation of a slab in our DFT code (84 atoms): 23 s on 16 vCPUs (AMD EPYC).", "rev-vdW-DF2 single point on a slab in our DFT code, with a search for lower electronic states, 3 runs (84 to 89 atoms): 16 to 332 s each on 16 vCPUs (AMD EPYC).", "r²SCAN+rVV10 single point on a slab in our DFT code, with a search for lower electronic states, 2 runs (84 to 89 atoms): 92 to 142 s each on 16 vCPUs (AMD EPYC).", "optB88-vdW single point on a slab in our DFT code, with a search for lower electronic states, 2 runs (84 to 89 atoms): 29 to 59 s each on 16 vCPUs (AMD EPYC).", "RPBE single point on a slab in our DFT code, with a search for lower electronic states, 2 runs (84 to 89 atoms): 41 to 47 s each on 16 vCPUs (AMD EPYC).", "searches for saddles and their ends with a learned potential, and not DFT (89 atoms): 24 s on one shared H100.", "rev-vdW-DF2 force constants of an adsorbate by finite differences in our DFT code (89 atoms): 478 s on 16 vCPUs (AMD EPYC)."]}